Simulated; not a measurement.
{"formula": "SrTe", "space_group": "Fm-3m", "property": "Seebeck coefficient against doping and temperature", "of": {"carriers": "holes"}, "method": {"name": "Boltzmann equation at a constant relaxation time, on r²SCAN's bands with spin–orbit coupling and without rVV10", "program": "The DFT code and BoltzTraP2 26.3.1"}, "notes": ["BoltzTraP2 interpolated the bands from 93 k-points that symmetry leaves distinct, and misses further points near the edges by about 1 meV.", "Each mass is that of one parabolic band with as many holes and the same conductivity or Seebeck coefficient.", "While one sign of carrier conducts, the coefficient depends on how the relaxation time changes with energy, and not on its length. The second set of values has scattering in proportion to the density of states, which in doped crystals missed measurements by more, nearly always falling short, and sometimes had the wrong sign.", "The highest power factor is sought among the dopings of 10¹⁷ to 10²¹ per cm³ that give the coefficient the carriers' own sign, and leave the Fermi level within 0.5 eV of the gap.", "Doping only moves the Fermi level in the static crystal's bands, which is crude at 10²¹ per cm³. Phonon drag and polarons are left out, and whether the crystal can be so doped or so heated isn't calculated.", "The remaining notes are on the crystal's structure and ground state.", "The gap in r²SCAN+rVV10 is typically 20 to 30% too narrow, by our tests.", "With spin–orbit coupling a gap in r²SCAN+rVV10 is usually too narrow, so it needn't be nearer the real one than the gap without."], "caution": "Some of these results are doubtful; see the notes after them.", "structure": {"cell": {"a": 6.666}, "sites": [["Sr", "4a", 0, 0, 0], ["Te", "4b", 0.5, 0.5, 0.5]], "relaxed_in": "r²SCAN+rVV10", "starting_structure": "a calculated one from the Materials Project"}, "values": {"net_doping_per_cm3": [1e+18, 1e+19, 1e+20, 1e+21], "seebeck_coefficient_microvolt_per_K": {"300 K": [464, 270, 104, 29], "600 K": [558, 361, 177, 58], "900 K": [616, 418, 228, 87]}, "seebeck_coefficient_with_scattering_by_density_of_states_microvolt_per_K": {"300 K": [410, 219, 66, 5], "600 K": [500, 304, 124, 14], "900 K": [552, 355, 166, 26]}, "conductivity_over_relaxation_time_1e18_per_ohm_m_s": {"300 K": [0.052, 0.51, 4.8, 34], "600 K": [0.047, 0.47, 4.5, 33], "900 K": [0.043, 0.43, 4.1, 32]}, "undoped_seebeck_coefficient_microvolt_per_K": {"900 K": -320}, "undoped_seebeck_coefficient_with_scattering_by_density_of_states_microvolt_per_K": {"900 K": -265}, "undoped_conductivity_over_relaxation_time_1e18_per_ohm_m_s": {"900 K": 8.4e-05}, "undoped_carriers_of_each_sign_per_cm3": {"900 K": 730000000000000.0}, "fermi_level_below_the_valence_band_top_eV": {"300 K": [-0.07, -0.01, 0.09, 0.36], "600 K": [-0.21, -0.08, 0.06, 0.35], "900 K": [-0.36, -0.18, 0.01, 0.33]}, "conductivity_mass_in_electron_masses": {"300 K": [0.55, 0.55, 0.59, 0.82], "600 K": [0.6, 0.6, 0.63, 0.85], "900 K": [0.65, 0.66, 0.68, 0.88]}, "seebeck_mass_in_electron_masses": {"300 K": [0.8, 0.8, 0.82, 0.95], "600 K": [0.82, 0.83, 0.84, 0.98], "900 K": [0.86, 0.86, 0.88, 1.0]}, "highest_power_factor_over_relaxation_time_1e10_W_per_m_K2_s": {"300 K": 5.4, "600 K": 15, "900 K": 26}, "doping_at_that_power_factor_per_cm3": {"300 K": 6e+19, "600 K": 2e+20, "900 K": 4e+20}, "seebeck_coefficient_at_that_power_factor_microvolt_per_K": {"300 K": 137, "600 K": 135, "900 K": 137}, "gap_of_these_bands_eV": 1.85}, "ground_state": {"method": "r²SCAN+rVV10", "program": "dft", "energy_above_hull_meV_per_atom": 0, "magnetic_order": "none"}, "notes_on_the_results": {"notes": ["The bands have a gap of 1.85 eV, against a gap of 2.13 eV without spin–orbit coupling.", "Within 0.3 eV of their top, the valence bands have maxima at Γ (one valley, shared by 2 bands).", "The undoped values hang on the gap, and the coefficient above all on the assumption that electrons and holes have the same relaxation time. At 900 K they hold only for a perfect crystal, since a real one's defects can outnumber so few carriers. At 900 K the coefficient can be tens of μV/K off, since the sums count no state over 18 kT from the Fermi level. At 300 and 600 K the gap is too wide for the sums to give them."], "on_the_method": {"known_error": "In our only tests with gaps over 1 eV in r²SCAN, on three oxides and TiCoSb, whose gaps reach 2.2 eV, it fell short of all 14 measured coefficients, typically by a third."}}, "run_times": {"this_property": ["r²SCAN single point, 2 runs (2 atoms): 5 s (8×8×8 k-mesh) and 6 s (5×5×5 k-mesh) on 4 vCPUs (AMD EPYC).", "r²SCAN single point with band energies, 3 runs (2 atoms, 5×5×5 k-mesh): from 4 s (bands at 6 k-points) to 6 s (bands at 12 k-points) on 4 vCPUs (AMD EPYC), summing to 16 s.", "r²SCAN+SOC single point with band energies, 3 runs (2 atoms, 5×5×5 k-mesh): from 7 s (bands at 29 k-points) to 9 s (bands at 60 k-points) on 4 vCPUs (AMD EPYC), summing to 23 s.", "BoltzTraP2, band interpolation and Boltzmann transport (2 atoms, 4 bands, 93 irreducible k-points): 4 s on 4 vCPUs (AMD EPYC).", "BoltzTraP2, band interpolation and search for valleys (2 atoms, 4 bands, 93 irreducible k-points): 5 s on 4 vCPUs (AMD EPYC).", "Together these used 3.9 vCPU-minutes."]}}